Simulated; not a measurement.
{"formula": "CsTmZnTe3", "space_group": "Cmcm", "property": "band gap", "method": {"name": "HSE06, without phonons or spin–orbit coupling, but for the values that name the coupling", "program": "our DFT code", "known_error": "In our tests on six semiconductors with 4f electrons in the core, HSE06's gap was narrower than the measured one, mostly an edge of absorption, by 0.35 eV on average and by up to 0.6."}, "notes": ["Real 4f levels can lie within the gap, and absorb light below it.", "Coordinates of k are in the reciprocal axes of the conventional cell.", "The remaining notes are on the crystal's structure and ground state.", "Tm is calculated as trivalent, with its 4f electrons held in the core, so their moment and levels are left out. Its PAW file is pslibrary's, regenerated with an added f projector that was set by agreement with VASP.", "Tm's empty 4f level may really lie below the conduction band, and narrow the gap.", "The ground state's values with spin–orbit coupling are our DFT code's without it, plus the changes that VASP finds in r²SCAN, since our DFT code can't add it with our PAW files that hold 4f electrons in the core."], "caution": "The crystal's structure or ground state is in some doubt; see the notes after the results.", "structure": {"cell": {"a": 4.346, "b": 16.742, "c": 11.509}, "sites": [["Cs", "4c", 0, 0.2549, 0.25], ["Tm", "4a", 0, 0, 0], ["Zn", "4c", 0, 0.5401, 0.25], ["Te", "4c", 0, 0.9419, 0.25], ["Te", "8f", 0, 0.3784, 0.5547]], "relaxed_in": "r²SCAN+rVV10", "starting_structure": "a measured one from the Crystallography Open Database"}, "values": {"band_gap_eV": 2.09, "gap_type": "indirect, but nearly direct", "valence_top_at": "Γ", "conduction_bottom_at": "zone-boundary point k = (0, 1, 0)", "least_direct_gap_eV": 2.11, "least_direct_gap_at": "Γ", "band_gap_with_spin_orbit_eV": 1.86, "least_direct_gap_with_spin_orbit_eV": 1.88}, "ground_state": {"method": "r²SCAN+rVV10", "program": "our DFT code", "energy_above_hull_meV_per_atom": 0, "band_gap_eV": 1.72, "band_gap_with_spin_orbit_eV": 1.48, "magnetic_order_without_4f_moments": "none"}, "notes_on_the_results": {"notes": ["The gap with spin–orbit coupling is HSE06's, less the 0.23 eV that the coupling takes from the gap in VASP's r²SCAN on this structure. That is only an estimate, and may be too wide, since VASP's band edges weren't searched for. The least direct gap with it is estimated in the same way. The coupling can't be added in our DFT code, since our PAW files with 4f electrons in the core are only scalar-relativistic.", "The remaining notes are on the crystal's structure and ground state.", "The ground state's band edges weren't searched for again with spin–orbit coupling, so its gap with that may be too wide."]}, "run_times": {"this_property": ["Our DFT code, HSE06 single point with band energies (12 atoms, 24 k-points, bands at 3 k-points): 90 s on 16 vCPUs (AMD EPYC)."]}}